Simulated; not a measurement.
{"material": "amorphous In₃₈Zn₃₇Al₂₅ oxide", "family": "amorphous oxide semiconductors", "design": {"base": "In", "second": "Al", "second_percent": 25, "third": "Zn", "third_percent": 37, "fourth": null, "fourth_percent": 0}, "nominal_atomic_percent": {"Al": 10.8, "In": 16.41, "O": 56.8, "Zn": 15.98}, "method": "One cell of this glass, which learned potentials quenched from the melt and DFT then relaxed. One cell's values scatter about the glass's. Springs kept the hot anions from pairing. So fast a quench leaves more disorder than a real glass has, and the composition may really crystallise or unmix. VASP then calculated the cells in r²SCAN+rVV10 at one k-point, without spin. A cell counts as relaxed if no force is over 0.15 eV/Å. A learned potential proposes how the ions follow a strain or a field, and directions in which it slides are pinned. That can leave one cell's modulus a fifth too high. The moduli are Voigt's averages, an upper bound. Neighbours are counted within 1.32 times the cation's usual distance to its three nearest anions, and their means are over the cations. The mean bond length averages each kind of bond's median. The formation energy is from the elements' crystals and molecules, whose runs had their own cutoff and k-meshes, with no correction. The electrons' responses are plain r²SCAN's. ε∞ is from our DFT code, by perturbation theory on a 3×3×3 mesh, with the cells as VASP had relaxed them. The ions' part of κ is VASP's, with Born charges from a finite field at one k-point. The spectrum is VASP's, of independent electrons on a 3×3×3 mesh, with the empty bands raised by HSE06's shift. Tauc's line is fitted where α is 30,000 to 200,000 per cm, and no gap is given where it ends well below the cells' lowest transitions. The index is at 633 nm, from our DFT code's ε∞, with that spectrum's dispersion.", "check_against_measurements": {"summary": "Against measurements on dense films and bulk glasses of oxides and oxynitrides, this method's mean error, and its root-mean-square error in a change, were: density 1% low and 5% (45 cases); Young's modulus 18% low and 21% (29 cases); index 1% high and 3% (34 cases); dielectric constant κ 3% low and 37% (76 cases); Tauc gap 13% low and 23% (31 cases, and 1 with no value). Over amorphous materials of all sorts, they were 1% high and 2% for 50 bond lengths, and 1% high and 13% for 53 coordination numbers. No formation energy or thermal conductivity was compared. Those cases had ε∞ from VASP's finite field at one k-point, so the index and κ with our DFT code's ε∞ haven't been compared with measurements.", "properties": {"density": {"bar": "met", "least_change_taken_as_resolved": "12%"}, "Young's modulus": {"bar": "missed, with an error in a change of 21% (23% among films), against a bar of 11% and 64% for predicting no change", "least_change_taken_as_resolved": "26%"}, "refractive index": {"bar": "missed, with an error in a change of 4.1% among films, against a bar of 3.5% and 19% for predicting no change", "least_change_taken_as_resolved": "7%"}, "dielectric constant κ": {"bar": "missed, with an error in a change of 37% (45% among films), against a bar of 15% and 90% for predicting no change", "least_change_taken_as_resolved": "57%"}, "mean bond length": {"bar": "missed, with an error in a change of 2.7% among films, against a bar of 2% and 22% for predicting no change", "least_change_taken_as_resolved": "4%"}, "mean coordination number": {"bar": "missed, with an error in a change of 13% (15% among films), against a bar of 10% and 69% for predicting no change", "least_change_taken_as_resolved": "17%"}}}, "atoms_in_the_cell": {"Al": 11, "In": 17, "O": 58, "Zn": 16}, "density_g_per_cm3": 5.381, "youngs_modulus_gpa": 99.553, "mean_coordination": 4.705, "mean_bond_length_angstrom": 2.004, "formation_energy_ev_per_atom": -2.061, "static_dielectric_constant": 12.211, "refractive_index": 1.992, "bulk_modulus_gpa": 99.425, "shear_modulus_gpa": 37.339, "electronic_dielectric_constant": 3.793, "hse06_gap_between_levels_at_gamma_ev": 2.553, "failures": [], "structure_from_the_learned_potential": {"cubic_cell_side_angstrom": 10.953, "positions_angstrom": {"Al": [[3.037, 6.649, 4.203], [9.209, 10.036, 7.207], [7.04, 2.724, 9.556], [9.561, 2.772, 3.811], [6.26, 10.587, 5.901], [5.655, 5.678, 10.059], [5.881, 10.765, 0.067], [3.565, 6.909, 1.332], [8.501, 6.171, 10.827], [0.159, 5.549, 8.439], [5.683, 9.179, 2.778]], "In": [[9.903, 2.538, 7.147], [2.995, 6.62, 7.613], [6.772, 2.702, 6.05], [7.685, 8.186, 4.789], [0.36, 7.682, 5.692], [0.092, 5.677, 2.507], [0.634, 7.726, 0.134], [1.067, 1.844, 1.889], [2.548, 10.251, 0.204], [0.579, 0.53, 5.173], [4.654, 0.608, 8.389], [3.544, 9.327, 5.574], [8.754, 5.197, 5.307], [2.302, 4.523, 0.057], [10.304, 3.378, 10.482], [4.1, 3.751, 3.294], [6.459, 1.381, 2.747]], "O": [[9.852, 4.829, 7.257], [7.956, 2.904, 8.091], [4.999, 10.678, 2.04], [7.717, 9.594, 6.314], [3.066, 1.628, 7.694], [2.96, 3.932, 5.052], [5.587, 3.019, 1.746], [2.975, 8.38, 3.784], [4.23, 10.598, 10.184], [4.73, 6.746, 8.731], [2.193, 8.493, 6.941], [7.308, 6.266, 9.418], [4.966, 9.731, 7.167], [10.893, 2.04, 8.937], [5.57, 9.379, 4.592], [0.86, 9.821, 10.001], [5.057, 7.851, 1.838], [5.71, 3.676, 4.566], [8.305, 2.617, 2.584], [8.964, 10.489, 8.897], [2.829, 2.508, 10.656], [7.278, 0.229, 1.129], [1.306, 6.271, 4.267], [7.043, 4.919, 6.531], [2.974, 2.206, 2.592], [1.261, 4.331, 9.205], [10.321, 4.377, 3.999], [3.874, 5.821, 2.88], [6.675, 0.874, 4.659], [10.909, 7.972, 2.115], [10.254, 8.631, 7.274], [9.129, 5.828, 1.603], [9.224, 7.854, 10.895], [4.005, 6.616, 5.699], [9.452, 7.098, 4.896], [0.444, 9.507, 4.666], [9.802, 5.321, 9.836], [8.739, 2.938, 5.36], [10.543, 1.275, 0.484], [2.86, 0.357, 4.998], [4.111, 5.672, 0.12], [1.819, 10.762, 2.042], [6.901, 6.318, 4.207], [2.661, 8.281, 0.623], [6.781, 5.682, 0.724], [1.182, 5.859, 6.904], [6.123, 1.036, 7.052], [0.793, 2.546, 6.044], [5.738, 3.929, 9.677], [0.993, 7.019, 9.173], [5.993, 1.357, 10.005], [7.463, 8.756, 2.78], [10.719, 1.516, 3.501], [1.75, 6.113, 1.246], [9.934, 0.5, 6.512], [6.414, 9.344, 10.083], [8.231, 2.983, 10.846], [0.524, 3.786, 1.231]], "Zn": [[10.509, 0.294, 9.735], [0.868, 8.839, 8.347], [3.421, 0.399, 3.108], [1.109, 4.466, 5.386], [7.423, 4.005, 1.481], [8.769, 1.325, 1.035], [5.55, 5.48, 5.43], [8.261, 9.128, 9.96], [1.874, 2.49, 8.841], [1.284, 9.079, 2.994], [5.426, 8.509, 8.692], [8.067, 5.017, 8.183], [8.985, 7.931, 1.963], [6.272, 6.454, 2.414], [4.7, 2.76, 0.017], [2.848, 2.253, 5.908]]}}, "structure_relaxed_by_dft": {"cubic_cell_side_angstrom": 10.923, "positions_angstrom": {"Al": [[3.034, 6.614, 4.195], [9.167, 10.002, 7.183], [7.026, 2.702, 9.537], [9.547, 2.746, 3.805], [6.234, 10.54, 5.89], [5.636, 5.672, 10.025], [5.851, 10.718, 0.09], [3.545, 6.913, 1.322], [8.468, 6.165, 10.794], [0.144, 5.535, 8.408], [5.671, 9.16, 2.751]], "In": [[9.882, 2.528, 7.12], [2.954, 6.598, 7.62], [6.742, 2.685, 6.054], [7.644, 8.139, 4.768], [0.342, 7.649, 5.678], [0.077, 5.672, 2.51], [0.622, 7.714, 0.127], [1.076, 1.839, 1.874], [2.533, 10.26, 0.194], [0.608, 0.516, 5.164], [4.665, 0.601, 8.364], [3.541, 9.267, 5.558], [8.705, 5.169, 5.274], [2.29, 4.513, 0.074], [10.276, 3.365, 10.452], [4.114, 3.744, 3.275], [6.444, 1.403, 2.736]], "O": [[9.812, 4.821, 7.223], [7.949, 2.896, 8.076], [4.971, 10.651, 1.992], [7.697, 9.558, 6.273], [3.164, 1.742, 7.672], [2.972, 3.973, 5.031], [5.584, 3.043, 1.742], [2.977, 8.341, 3.757], [4.213, 10.527, 10.122], [4.696, 6.716, 8.708], [2.177, 8.475, 6.932], [7.283, 6.31, 9.376], [4.951, 9.698, 7.138], [10.881, 2.042, 8.9], [5.549, 9.34, 4.563], [0.84, 9.802, 9.975], [5.043, 7.843, 1.803], [5.714, 3.666, 4.555], [8.296, 2.595, 2.579], [8.899, 10.469, 8.864], [2.805, 2.481, 10.661], [7.258, 0.209, 1.15], [1.301, 6.255, 4.247], [7.008, 4.904, 6.521], [2.964, 2.201, 2.624], [1.269, 4.334, 9.181], [10.296, 4.354, 3.996], [3.901, 5.814, 2.871], [6.572, 0.881, 4.65], [10.864, 7.934, 2.114], [10.193, 8.58, 7.264], [9.087, 5.764, 1.59], [9.22, 7.829, 10.874], [3.983, 6.635, 5.705], [9.42, 7.066, 4.852], [0.461, 9.469, 4.657], [9.763, 5.307, 9.799], [8.708, 2.906, 5.342], [10.526, 1.276, 0.471], [2.876, 0.349, 5.006], [4.098, 5.655, 0.126], [1.813, 10.734, 2.043], [6.872, 6.274, 4.18], [2.633, 8.288, 0.627], [6.757, 5.676, 0.696], [1.163, 5.84, 6.873], [6.181, 1.0, 7.075], [0.815, 2.53, 6.028], [5.734, 3.921, 9.632], [0.991, 7.0, 9.141], [5.969, 1.349, 10.012], [7.447, 8.753, 2.778], [10.711, 1.497, 3.497], [1.752, 6.109, 1.263], [9.934, 0.482, 6.505], [6.387, 9.287, 10.095], [8.216, 2.968, 10.824], [0.52, 3.785, 1.239]], "Zn": [[10.457, 0.3, 9.684], [0.851, 8.837, 8.32], [3.421, 0.383, 3.108], [1.101, 4.45, 5.361], [7.479, 4.034, 1.493], [8.753, 1.287, 1.027], [5.51, 5.472, 5.437], [8.227, 9.064, 9.901], [1.888, 2.497, 8.798], [1.288, 9.036, 2.975], [5.385, 8.487, 8.697], [8.026, 5.018, 8.17], [8.951, 7.956, 1.955], [6.189, 6.39, 2.397], [4.69, 2.757, 0.02], [2.873, 2.27, 5.863]]}}, "run_times": ["r²SCAN response to a field in our DFT code, 4 runs (102 to 104 atoms): 30 to 31 s each on one H100."]}